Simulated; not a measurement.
{"material": "amorphous SiO₂/largely crystalline HfO₂ with an oxide layer of Lu", "family": "dipole layers between amorphous silica and largely crystalline hafnia", "design": {"dopant": "Lu", "codopant": null, "share": 50}, "added_cations_1e14_per_cm2": {"Lu": 7.26}, "method": "Learned potentials made this structure. NEP89 quenched the two films, and PET-MAD relaxed them, and then, with every mass set to 25 u, melted the middle of the stack at 5000 K, held it at 3200 K for 4.5 ps, cooled it to 1400 K in 9 ps and then to 100 K, and relaxed it. r²SCAN at 500 eV (PAW, Γ point, dipole correction) then relaxed it for up to 12 steps, towards 0.12 eV/Å. Atoms tagged 0 stayed where the potentials put them, and those tagged 2 moved as one body. The undoped stacks' and crystalline oxides' values were calculated beforehand in the DFT code, with the same PAW files. A threshold shift is the vacuum step of a blank, which is the same stack with a layer of HfO₂, less this stack's.", "check_against_measurements": "This method missed its check: for six elements, differences between mean shifts were 0.32 V off, where 0.25 was allowed and predicting no change gives 0.44. That supports a large change's direction, and not its size. The other quantities are unchecked. No measured shift was compared for Lu.", "limits": "There is no silicon channel, gate metal or fixed charge, and the layer was put at the interface by hand. The potentials have no explicit long-range electrostatics. PET-MAD's energies favour large dipoles more than r²SCAN's do, so it probably exaggerates differences between layers. The slab's free faces can set its gap. The melt's height is fixed by an assumed volume for each oxide, which the added thickness mostly repeats.", "note": "This is one small glass. Its step scatters from glass to glass by 0.6 to 1.2 V, depending on the layer, so only the mean of many is a prediction. A state's shares are as the DFT code divides it among the atoms, and another division would give other shares.", "zero_of_the_shifts": "The blank only adds HfO₂ to HfO₂, which should shift nothing, yet its vacuum step lies 0.26 ± 0.05 V from that of the stack with no layer, for an unknown cause. So the zero of these shifts is unsure by about that much, and those from the blank were mostly more negative than the measured ones. This layer's mean shift is negative from the blank and positive from the stack with no layer, so the calculation doesn't show which way it moves a threshold.", "threshold_shift_of_all_cells_V": {"mean": -0.252, "standard_error": 0.076, "cells": 128, "mean_from_the_stack_with_no_layer": 0.013}, "r2SCAN": {"vacuum_step_hafnia_less_silica_eV": -1.726, "slab_gap_eV": 4.342, "highest_filled_state_shares": {"O": 0.87, "Si": 0.01, "Hf": 0.01, "Lu": 0.11}, "lowest_empty_state_shares": {"O": 0.42, "Si": 0.0, "Hf": 0.55, "Lu": 0.02}, "threshold_shift_V": -0.273, "largest_force_left_eV_per_angstrom": 0.263, "dopants": {"Lu": {"effective_coordination_number": 5.03, "oxygen_bond_angstrom": 2.193, "share_of_its_oxygens_on_Si": 0.27, "share_of_its_oxygens_on_Hf": 0.7}}, "Si_O_Si_bridges": 44, "oxygens_on_one_Si": 8, "O_O_bonds": 0}, "HSE06_on_that_structure": {"vacuum_step_hafnia_less_silica_eV": -1.827, "slab_gap_eV": 5.464}, "structure_from_the_learned_potentials": {"cell_angstrom": [10.5, 10.5, 29.0], "elements": "O O O O Si O O Si O O O Si O O Si O O Si O O O O O O O O O O Si O Si O Si O O Si O Si O O O O Si O Si O O Si O O Si Si Si O O Si O O O O O Si Si O Si Si O Si Si Si O O O O O O O O O O O Hf Hf O Hf Hf O O O O O O O O O O O O O Hf O Hf O Hf O O O Hf O O O O Hf O O O O O Hf O Hf O Hf Hf Hf Hf Hf Hf Hf Hf O O O Hf Hf O O Hf O O O Hf O Hf O Lu O O O O Lu O O O O Lu O Lu Lu Lu O O Lu Lu", "tags": "10111101010011110011001101001001100010001001010101010111000000010100100111211111222121211122212122222212121112221111221211211111212212222222111211111111111111111111", "positions_angstrom": [[0.727, 1.66, 10.148], [8.316, 8.392, 5.59], [5.529, 8.639, 13.726], [0.634, 0.08, 12.301], [0.705, 1.602, 11.772], [8.978, 4.742, 12.866], [6.318, 6.711, 5.412], [3.539, 1.738, 11.813], [1.421, 1.264, 5.666], [6.141, 0.864, 10.634], [6.534, 1.057, 6.09], [5.37, 5.598, 6.103], [4.309, 9.416, 10.242], [3.952, 5.508, 10.056], [8.781, 7.602, 11.035], [9.88, 2.331, 12.343], [9.181, 1.003, 5.732], [1.27, 0.757, 8.962], [6.573, 1.147, 13.346], [9.006, 9.584, 13.568], [0.269, 9.429, 5.866], [5.67, 9.144, 5.898], [7.646, 7.422, 12.187], [3.166, 7.61, 8.737], [2.613, 5.385, 7.706], [6.629, 6.498, 14.392], [7.86, 4.992, 8.268], [8.038, 2.604, 7.448], [3.709, 6.291, 11.495], [3.978, 0.631, 5.866], [2.709, 4.539, 6.322], [9.102, 6.324, 10.096], [2.9, 8.666, 9.936], [3.137, 3.019, 6.62], [5.168, 0.045, 8.164], [8.206, 8.943, 8.49], [1.676, 9.733, 9.644], [0.126, 0.5, 6.249], [1.202, 4.577, 5.73], [2.591, 0.856, 8.036], [3.693, 0.404, 12.673], [9.595, 8.329, 7.912], [6.825, 8.054, 6.173], [5.21, 6.685, 11.98], [2.78, 1.459, 6.535], [3.696, 1.427, 10.197], [8.992, 4.563, 5.928], [6.244, 7.345, 13.018], [10.44, 6.802, 5.938], [2.976, 5.63, 12.745], [10.389, 5.257, 6.411], [10.424, 9.247, 12.904], [3.793, 6.082, 8.547], [10.152, 8.094, 11.78], [9.428, 3.825, 10.251], [6.273, 1.901, 11.921], [3.939, 5.173, 5.434], [8.042, 10.459, 7.925], [7.034, 8.044, 7.802], [0.086, 0.824, 7.861], [4.993, 6.322, 7.504], [9.786, 8.22, 6.296], [7.77, 4.099, 6.918], [8.225, 8.822, 10.085], [9.235, 4.966, 9.137], [4.858, 0.343, 9.745], [6.305, 4.276, 6.26], [5.329, 0.082, 6.541], [8.931, 3.56, 11.794], [7.97, 1.132, 6.813], [10.423, 5.112, 8.045], [2.776, 7.67, 11.263], [7.226, 3.49, 19.577], [2.053, 3.457, 19.799], [5.823, 6.988, 23.534], [9.976, 6.956, 19.921], [10.091, 5.25, 17.983], [2.163, 4.901, 17.682], [4.836, 1.87, 17.95], [4.779, 10.468, 19.89], [8.585, 1.736, 21.772], [1.865, 8.733, 23.16], [4.452, 10.485, 22.061], [2.0, 6.94, 19.495], [9.699, 3.486, 22.061], [0.928, 5.2, 19.497], [5.864, 5.231, 21.578], [9.015, 7.142, 16.083], [6.576, 10.143, 15.658], [7.255, 6.981, 19.751], [8.265, 6.982, 23.587], [3.013, 10.484, 23.585], [3.336, 5.235, 21.773], [3.07, 0.266, 15.794], [0.572, 6.986, 23.532], [4.75, 3.485, 19.989], [5.823, 3.484, 23.536], [0.615, 8.732, 21.576], [3.013, 3.484, 23.588], [1.865, 5.234, 23.16], [8.264, 10.484, 23.585], [7.117, 8.733, 23.162], [1.955, 10.385, 19.379], [1.865, 1.732, 23.161], [4.743, 6.989, 19.87], [0.613, 5.235, 21.574], [9.944, 0.048, 19.872], [6.082, 5.27, 19.455], [0.961, 8.691, 14.075], [3.336, 1.735, 21.772], [8.587, 8.733, 21.772], [8.585, 5.235, 21.77], [1.254, 1.132, 16.172], [9.964, 3.427, 19.825], [9.919, 8.688, 18.02], [4.012, 7.252, 15.689], [8.264, 3.486, 23.588], [5.863, 1.726, 21.579], [6.032, 8.687, 19.458], [0.613, 1.725, 21.576], [0.896, 1.722, 19.476], [7.434, 8.618, 17.817], [7.116, 1.732, 23.163], [0.918, 8.639, 19.414], [0.204, 8.287, 16.026], [8.66, 6.94, 18.287], [6.18, 1.71, 19.446], [8.672, 3.523, 18.086], [4.45, 3.485, 22.065], [3.557, 3.471, 18.373], [3.013, 6.984, 23.586], [5.864, 8.732, 21.578], [7.28, 10.441, 19.621], [9.702, 10.485, 22.059], [7.116, 5.234, 23.163], [3.336, 8.734, 21.771], [0.573, 3.486, 23.53], [4.451, 6.986, 22.062], [5.823, 10.485, 23.534], [0.572, 10.484, 23.532], [1.167, 2.73, 15.217], [8.727, 10.474, 18.233], [1.777, 8.474, 17.335], [9.702, 6.985, 22.059], [2.247, 1.89, 17.801], [2.615, 7.136, 14.133], [7.498, 5.3, 17.849], [10.057, 10.357, 15.968], [9.029, 3.914, 16.025], [4.741, 5.094, 17.941], [0.675, 4.536, 16.153], [10.225, 1.707, 17.804], [4.807, 8.69, 17.799], [7.673, 1.699, 17.813], [1.032, 6.428, 15.337], [8.158, 0.517, 14.688], [2.083, 2.368, 12.158], [4.813, 0.084, 14.336], [3.44, 6.901, 17.781], [3.635, 0.031, 17.98], [4.842, 2.683, 12.132], [7.426, 2.974, 11.645], [8.437, 5.489, 14.722], [6.052, 8.081, 15.952]]}, "structure_after_r2SCAN": {"cell_angstrom": [10.5, 10.5, 29.0], "elements": "O O O O Si O O Si O O O Si O O Si O O Si O O O O O O O O O O Si O Si O Si O O Si O Si O O O O Si O Si O O Si O O Si Si Si O O Si O O O O O Si Si O Si Si O Si Si Si O O O O O O O O O O O Hf Hf O Hf Hf O O O O O O O O O O O O O Hf O Hf O Hf O O O Hf O O O O Hf O O O O O Hf O Hf O Hf Hf Hf Hf Hf Hf Hf Hf O O O Hf Hf O O Hf O O O Hf O Hf O Lu O O O O Lu O O O O Lu O Lu Lu Lu O O Lu Lu", "tags": "10111101010011110011001101001001100010001001010101010111000000010100100111211111222121211122212122222212121112221111221211211111212212222222111211111111111111111111", "positions_angstrom": [[0.801, 1.671, 10.155], [8.316, 8.392, 5.59], [5.326, 8.229, 13.416], [0.975, 0.08, 12.308], [0.895, 1.615, 11.776], [9.086, 4.552, 13.034], [6.318, 6.711, 5.412], [3.67, 1.904, 11.713], [1.421, 1.264, 5.666], [6.201, 0.852, 10.637], [6.534, 1.057, 6.09], [5.37, 5.598, 6.103], [4.318, 9.48, 10.274], [3.896, 5.34, 9.958], [8.839, 7.646, 10.983], [10.056, 2.297, 12.321], [9.181, 1.003, 5.732], [1.27, 0.757, 8.962], [6.531, 1.125, 13.371], [9.166, 9.995, 13.35], [0.269, 9.429, 5.866], [5.67, 9.144, 5.898], [7.752, 7.446, 12.169], [3.219, 7.61, 8.783], [2.613, 5.385, 7.706], [6.623, 6.148, 14.078], [7.86, 4.992, 8.268], [8.038, 2.604, 7.448], [3.858, 6.154, 11.36], [3.978, 0.631, 5.866], [2.709, 4.539, 6.322], [9.132, 6.347, 10.073], [2.947, 8.671, 9.975], [3.137, 3.019, 6.62], [5.168, 0.045, 8.164], [8.206, 8.943, 8.49], [1.712, 9.721, 9.658], [0.126, 0.5, 6.249], [1.202, 4.577, 5.73], [2.591, 0.856, 8.036], [3.814, 0.554, 12.538], [9.595, 8.329, 7.912], [6.825, 8.054, 6.173], [5.451, 6.433, 11.555], [2.78, 1.459, 6.535], [3.807, 1.556, 10.108], [8.992, 4.563, 5.928], [6.3, 7.071, 12.753], [10.44, 6.802, 5.938], [3.224, 5.478, 12.64], [10.389, 5.257, 6.411], [10.502, 9.35, 12.789], [3.793, 6.082, 8.547], [10.211, 8.214, 11.657], [9.459, 3.861, 10.286], [6.342, 1.878, 11.926], [3.939, 5.173, 5.434], [8.042, 10.459, 7.925], [7.034, 8.044, 7.802], [0.086, 0.824, 7.861], [4.993, 6.322, 7.504], [9.786, 8.22, 6.296], [7.77, 4.099, 6.918], [8.207, 8.851, 10.077], [9.235, 4.966, 9.137], [4.898, 0.383, 9.738], [6.305, 4.276, 6.26], [5.329, 0.082, 6.541], [9.059, 3.482, 11.828], [7.97, 1.132, 6.813], [10.423, 5.112, 8.045], [2.947, 7.599, 11.287], [7.254, 2.605, 19.018], [2.102, 2.604, 19.287], [5.881, 6.087, 23.041], [10.013, 5.971, 19.445], [10.092, 4.297, 17.426], [2.142, 4.033, 17.109], [4.829, 0.99, 17.427], [4.815, 9.619, 19.421], [8.643, 0.836, 21.279], [1.923, 7.833, 22.668], [4.51, 9.584, 21.568], [2.0, 6.081, 18.932], [9.757, 2.586, 21.568], [0.938, 4.314, 18.976], [5.921, 4.331, 21.085], [9.22, 6.139, 15.681], [6.543, 9.685, 15.356], [7.286, 6.058, 19.244], [8.322, 6.082, 23.094], [3.071, 9.584, 23.092], [3.394, 4.334, 21.28], [3.095, -0.5, 15.326], [0.63, 6.086, 23.04], [4.772, 2.598, 19.462], [5.881, 2.583, 23.043], [0.673, 7.832, 21.083], [3.071, 2.583, 23.096], [1.922, 4.333, 22.668], [8.322, 9.583, 23.092], [7.175, 7.833, 22.669], [2.023, 9.564, 19.1], [1.923, 0.832, 22.668], [4.778, 6.066, 19.375], [0.671, 4.334, 21.081], [10.001, -0.843, 19.372], [6.088, 4.37, 18.929], [0.909, 8.569, 13.97], [3.394, 0.835, 21.279], [8.645, 7.833, 21.279], [8.642, 4.335, 21.278], [1.233, 0.318, 15.67], [10.012, 2.589, 19.391], [9.962, 7.722, 17.646], [4.105, 6.656, 15.377], [8.322, 2.585, 23.095], [5.921, 0.826, 21.086], [6.107, 7.819, 19.009], [0.671, 0.825, 21.084], [0.94, 0.87, 19.018], [7.506, 7.739, 17.318], [7.174, 0.832, 22.67], [0.992, 7.823, 18.985], [0.237, 7.574, 15.694], [8.713, 6.019, 17.828], [6.171, 0.808, 18.923], [8.749, 2.584, 17.621], [4.508, 2.585, 21.572], [3.553, 2.587, 17.835], [3.071, 6.083, 23.093], [5.922, 7.832, 21.085], [7.297, 9.566, 19.124], [9.76, 9.585, 21.566], [7.174, 4.334, 22.67], [3.394, 7.834, 21.278], [0.631, 2.586, 23.037], [4.509, 6.086, 21.569], [5.881, 9.585, 23.041], [0.63, 9.584, 23.04], [1.139, 2.009, 14.885], [8.791, 9.568, 17.738], [1.858, 7.963, 16.97], [9.759, 6.084, 21.566], [2.236, 0.96, 17.331], [2.79, 7.075, 13.865], [7.496, 4.447, 17.206], [9.909, 9.569, 15.858], [8.847, 2.737, 15.511], [4.748, 4.197, 17.411], [0.648, 3.974, 15.493], [10.236, 0.969, 17.392], [4.837, 7.87, 17.454], [7.713, 0.789, 17.27], [1.319, 6.001, 15.013], [8.08, 0.534, 14.783], [2.213, 2.516, 12.078], [4.864, -0.267, 14.062], [3.488, 6.011, 17.297], [3.557, -0.88, 17.549], [4.991, 2.807, 12.042], [7.565, 2.882, 11.715], [7.97, 4.659, 14.786], [6.023, 7.651, 15.612]]}, "run_times": ["melt and quench of 2 cells with the learned potential PET-MAD, 64 runs (164 atoms): 2,737 to 4,659 s each on 4 vCPUs (AMD EPYC, Intel Xeon).", "r²SCAN relaxation, 128 runs (164 atoms): 130 to 1,307 s each on 16 vCPUs (AMD EPYC, Intel Xeon).", "HSE06 single point, 4 runs (164 atoms): 473 to 563 s each on 16 vCPUs (AMD EPYC)."]}